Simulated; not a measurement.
{"formula": "W2MoSe4S2", "space_group": "P3m1", "property": "Seebeck coefficient against doping and temperature", "of": {"carriers": "holes"}, "method": {"name": "Boltzmann equation at a constant relaxation time, on r²SCAN's bands with spin–orbit coupling and without rVV10", "program": "The DFT code and BoltzTraP2 26.3.1", "known_error": "In our tests on 18 doped crystals with gaps under 1 eV in r²SCAN, it missed 76 measured coefficients by 24 μV/K in the median, and nine in ten by under 100. Our checks add no k-points between the lines that a note describes, so a value can occasionally be off by several times what they show, above all where many bands cross near an edge, as in a supercell."}, "notes": ["The undoped values hang on the gap, and the coefficient above all on the assumption that electrons and holes have the same relaxation time. At 300 K they hold only for a perfect crystal, since a real one's defects can outnumber so few carriers.", "Each mass is that of one parabolic band with as many holes and the same conductivity or Seebeck coefficient. Those are of the holes alone, and count the undoped crystal's own among them.", "While one sign of carrier conducts, the coefficient depends on how the relaxation time changes with energy, and not on its length. The second set of values has scattering in proportion to the density of states, which in doped crystals missed measurements by more, nearly always falling short, and sometimes had the wrong sign.", "Doping only moves the Fermi level in the static crystal's bands, which is crude at 10²¹ per cm³. Phonon drag and polarons are left out, and whether the crystal can be so doped or so heated isn't calculated.", "The remaining notes are on the crystal's structure and ground state.", "With spin–orbit coupling a gap in r²SCAN+rVV10 is usually too narrow, so it needn't be nearer the real one than the gap without."], "caution": "Some of these results are doubtful; see the notes after them.", "values": {"net_doping_per_cm3": [1e+18, 1e+19, 1e+20, 1e+21], "seebeck_coefficient_microvolt_per_K": {"300 K": [445, 249, 96, 35], "600 K": [502, 347, 169, 68], "900 K": [-20, 352, 226, 101]}, "seebeck_coefficient_with_scattering_by_density_of_states_microvolt_per_K": {"300 K": [413, 213, 31, -2], "600 K": [439, 284, 103, 6], "900 K": [-116, 265, 151, 22]}, "seebeck_coefficient_by_axis_microvolt_per_K": {"a": {"300 K": [444, 248, 95, 32], "600 K": [501, 346, 169, 64], "900 K": [-23, 350, 224, 98]}, "c": {"300 K": [660, 449, 139, 182], "600 K": [616, 418, 203, 179], "900 K": [null, null, null, null]}}, "conductivity_over_relaxation_time_1e18_per_ohm_m_s": {"300 K": [0.043, 0.43, 3.5, 22], "600 K": [0.037, 0.35, 3.1, 21], "900 K": [0.15, 0.32, 2.8, 21]}, "conductivity_over_relaxation_time_by_axis_1e18_per_ohm_m_s": {"a": {"300 K": [0.065, 0.64, 5.2, 32], "600 K": [0.055, 0.52, 4.6, 31], "900 K": [0.22, 0.48, 4.1, 30]}, "c": {"300 K": [0.00043, 0.0051, 0.15, 1.6], "600 K": [0.001, 0.01, 0.12, 2.3], "900 K": [null, null, null, null]}}, "undoped_seebeck_coefficient_microvolt_per_K": {"300 K": -215, "600 K": -166, "900 K": -138}, "undoped_seebeck_coefficient_with_scattering_by_density_of_states_microvolt_per_K": {"300 K": -124, "600 K": -208, "900 K": -211}, "undoped_seebeck_coefficient_by_axis_microvolt_per_K": {"a": {"300 K": -217, "600 K": -169, "900 K": -140}, "c": {"300 K": 1429, "600 K": 694, "900 K": null}}, "undoped_conductivity_over_relaxation_time_1e18_per_ohm_m_s": {"300 K": 1.3e-05, "600 K": 0.013, "900 K": 0.15}, "undoped_conductivity_over_relaxation_time_by_axis_1e18_per_ohm_m_s": {"a": {"300 K": 2e-05, "600 K": 0.019, "900 K": 0.23}, "c": {"300 K": 5.4e-08, "600 K": 0.00014, "900 K": null}}, "undoped_carriers_of_each_sign_per_cm3": {"300 K": 130000000000000.0, "600 K": 1.3e+17, "900 K": 1.8e+18}, "fermi_level_below_the_valence_band_top_eV": {"300 K": [-0.08, -0.02, 0.09, 0.35], "600 K": [-0.21, -0.09, 0.06, 0.34], "900 K": [-0.3, -0.19, 0.01, 0.31]}, "conductivity_mass_in_electron_masses": {"300 K": [0.65, 0.66, 0.8, 1.3], "600 K": [0.8, 0.81, 0.91, 1.3], "900 K": [0.94, 0.95, 1.0, 1.4]}, "seebeck_mass_in_electron_masses": {"300 K": [0.69, 0.67, 0.74, 1.2], "600 K": [0.74, 0.74, 0.79, 1.2], "900 K": [0.82, 0.83, 0.87, 1.2]}, "highest_power_factor_over_relaxation_time_1e10_W_per_m_K2_s": {"300 K": 3.3, "600 K": 9.9, "900 K": 21}, "doping_at_that_power_factor_per_cm3": {"300 K": 4e+19, "600 K": 1e+21, "900 K": 1e+21}, "seebeck_coefficient_at_that_power_factor_microvolt_per_K": {"300 K": 144, "600 K": 68, "900 K": 101}, "with_a_coefficient_of_at_least_100_microvolt_per_K": {"highest_power_factor_over_relaxation_time_1e10_W_per_m_K2_s": {"600 K": 9.2}, "doping_at_that_power_factor_per_cm3": {"600 K": 2e+20}, "seebeck_coefficient_at_that_power_factor_microvolt_per_K": {"600 K": 138}}, "gap_of_these_bands_eV": 0.63}, "structure": {"cell": {"a": 3.254, "c": 19.984}, "sites": [["W", "1a", 0, 0, 0], ["W", "1b", "1/3", "2/3", 0.32], ["Mo", "1a", 0, 0, 0.6505], ["Se", "1a", 0, 0, 0.2358], ["Se", "1a", 0, 0, 0.4042], ["Se", "1b", "1/3", "2/3", 0.5667], ["Se", "1b", "1/3", "2/3", 0.7344], ["S", "1b", "1/3", "2/3", 0.0768], ["S", "1b", "1/3", "2/3", 0.9232]], "relaxed_in": "r²SCAN+rVV10", "starting_structure": "a calculated one from the Alexandria database"}, "ground_state": {"method": "r²SCAN+rVV10", "program": "dft", "energy_above_hull_meV_per_atom": 21, "magnetic_order": "none"}, "notes_on_the_results": {"notes": ["The undoped crystal's own electrons and holes change the coefficient by 10 μV/K or more up to 10¹⁸ per cm³ at 600 K and up to 10¹⁹ at 900 K, and the second set's often at heavier doping and lower temperature too. Those values, of which some even have their sign reversed, hang on the gap, and on giving electrons and holes the same relaxation time. r²SCAN usually makes a gap too narrow. HSE06 gives these bands a gap of 0.84 eV.", "The bands have a gap of 0.63 eV, against a gap of 0.77 eV without spin–orbit coupling.", "The sums count the calculated bands' states within 1.2 eV of the band edges, with BoltzTraP2's limit on the Fermi function's argument (fd._FD_XMAX) set to 60. For the second set, our script finds the mean squared velocity at each energy in bins of 0.005 meV, on up to eight randomly shifted k-meshes.", "BoltzTraP2 interpolated the bands from 268 k-points that symmetry leaves distinct, and misses further points near the edges by about 2 meV. The crystal's lattice planes lie up to 20.0 Å apart, so each k-point near a band edge was put on a line of 16 across the zone, at right angles to those planes. As a check, the sums were repeated with lines of half as many, and with a Fourier series that is smoother from one line to the next, each time with other random shifts. That changes the given tables of Seebeck coefficients and conductivities by 4% or less, with a coefficient's size taken as at least 86 μV/K and at most 500. Any that it changes by over 5%, or doesn't give, is null, as is an axis's coefficient wherever its conductivity is. So is any mass or power factor that rests on one, or itself changes by over 10%, or whose best doping isn't settled.", "The values without an axis are for grains of all orientations side by side. It can conduct under 5% as well along c as it does at best, so the coefficient there is of little use, and a few carriers of the other sign can set it.", "The highest power factor is sought among the dopings of 10¹⁷ to 10²¹ per cm³ that give the coefficient the carriers' own sign, and leave the Fermi level within 0.5 eV of the gap. At 600 and 900 K it is still rising at one of those limits. At 600 K its coefficient is under 100 μV/K in size, so the carriers' own conduction of heat would leave a poor thermoelectric.", "The remaining notes are on the crystal's structure and ground state.", "At its size, the gap in r²SCAN+rVV10 is typically 20 to 40% too narrow, by our tests, and can be under half the real one."]}, "run_times": {"this_property": ["r²SCAN single point, 2 runs (9 atoms): 11 s (98 k-points) and 17 s (288 k-points) on 4 vCPUs (AMD EPYC).", "r²SCAN single point with band energies, 3 runs (9 atoms, 144 k-points): from 11 s (bands at 9 k-points) to 30 s (bands at 105 k-points) on 4 vCPUs (AMD EPYC), summing to 59 s.", "r²SCAN+SOC single point with band energies, 3 runs (9 atoms, 144 k-points): from 10 s (bands at 10 k-points) to 17 s (bands at 42 k-points) on 16 vCPUs, summing to 39 s.", "r²SCAN+SOC single point with band energies (9 atoms, 144 k-points, bands at 216 k-points): 5.7 min on 4 vCPUs (Intel Xeon).", "BoltzTraP2, band interpolation and Boltzmann transport, 3 runs (9 atoms, 16 bands): from 22 s (140 irreducible k-points) to 61 s (268 irreducible k-points) on 4 vCPUs (Intel Xeon), summing to 2.2 min.", "Together these used 48 vCPU-minutes."]}}